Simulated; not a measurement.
{"formula": "CoPTe", "space_group": "Pca2_1", "property": "band gap under pressure", "method": {"name": "r²SCAN, from cells of slightly less and more volume with the shape and atoms relaxed, at 0 K", "program": "dft", "known_error": "In our tests of r²SCAN on nine mostly stiff crystals without moments, the gap's dE/d ln V was on average 1.0 eV from the measured one and its dE/dP 7 meV per GPa, though a soft crystal's error per GPa can be many times that."}, "notes": ["The slopes leave out spin–orbit coupling, which can change them."], "caution": "Some of these results are doubtful; see the notes after them.", "structure": {"cell": {"a": 5.842, "b": 5.865, "c": 5.846}, "sites": [["Co", "4a", -0.0196, 0.2782, 0], ["P", "4a", 0.1271, 0.6148, 0.1336], ["Te", "4a", 0.1193, 0.139, 0.3858]], "relaxed_in": "r²SCAN", "starting_structure": "a guess, made by putting other elements into a known structure and scaling its cell"}, "values": {"gap_slope_with_pressure_meV_per_GPa": -1.3, "gap_slope_with_log_volume_eV": 0.16, "least_direct_gap_slope_with_log_volume_eV": 0.71, "hydrostatic_bulk_modulus_GPa": 123}, "ground_state": {"method": "r²SCAN", "program": "dft", "energy_above_hull_meV_per_atom": 113, "band_gap_eV": 0.52, "band_gap_with_spin_orbit_eV": 0.47, "magnetic_order": "none"}, "notes_on_the_results": {"notes": ["With 2% less and more volume (steps of 0.02 in ln V), and the shape and atoms relaxed, the pressure changes by +2.58 and −2.33 GPa, which is a bulk modulus of 123 GPa. Each 1% of volume changes a by 0.31%, b by 0.37% and c by 0.32%.", "The r²SCAN gap changes by −4 meV when squeezed and by +2 meV when stretched, so dE/d ln V is 0.16 eV and dE/dP is −1.3 meV per GPa.", "The least direct gap changes by −15 meV when squeezed and by +14 meV when stretched, so its dE/d ln V is 0.71 eV and its dE/dP is −5.7 meV per GPa.", "A slope of under 1 eV in the volume is within the method's error, so even its sign is unsure.", "The remaining notes are on the crystal's structure and ground state.", "Another structure of this formula, one built by analogy with a form of CoPSe, in space group Pbca, lies 58 meV per atom below the crystal.", "Without spin–orbit coupling, a narrow gap in r²SCAN of a compound of Sb, Te, Hg or Tl can be too wide as well as too narrow."]}, "run_times": {"this_property": ["r²SCAN relaxation in a fixed cell, 6 runs (12 atoms, 200 k-points): from 10 s (3 steps) to 43 s (5 steps) on 16 vCPUs, summing to 2.2 min.", "r²SCAN single point with band energies, 3 runs (12 atoms, 108 k-points, bands at 46 k-points): 23 to 35 s each on 4 vCPUs (Intel Xeon), summing to 82 s.", "Together these used 41 vCPU-minutes."]}}